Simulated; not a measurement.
{"material": "Er₅Si₃ on c-BN(110)", "family": "contacts to nitride semiconductors", "design": {"semiconductor": "c-BN", "face": "(110)", "contact": "Er5Si3"}, "name": "Er₅Si₃ on c-BN(110)", "semiconductor": "c-BN", "semiconductor_face": "(110)", "contact": "Er5Si3", "contact_structure": "Mn₅Si₃ type", "contact_space_group": "P6_3/mcm", "spin": "none, so any magnetic order is left out", "terminating_element": null, "segregated_element": null, "method": "Periodic cells of alternating semiconductor and contact, each with two interfaces and its own orientation of the contact, which takes the strain. The learned potential PET-MAD chose each cell's endings and arrangement. Our DFT code then relaxed all but the semiconductor's middle in r²SCAN (PAW, 480 eV). A barrier joins r²SCAN's Fermi level to the bulk's HSE06 band edges through the electrostatic potential in that middle, with spin–orbit coupling in the valence edge. It and the interface energy are means of the cell's two interfaces. The interface energy is against the bulk semiconductor and the strained contact, whose strain energy is the learned potential's, at the chemical potentials given, which are in the middle of any range that is left free, and against the pure element for any added atoms. That with no reservoir has each cell at the potentials that favour it least, of those that the two crystals allow. A relaxation has settled once its forces are under 0.12 eV/Å and the next step promises under 0.03 eV, or once they are under 0.35 eV/Å and two steps have gained under 0.03 eV.", "check_against_measurements": {"summary": "This method failed its comparison with measurements on such contacts. Against published electron barriers of 13 contacts on GaN and AlN, it was 1.16 eV off (root mean square), though studies of n-type and p-type layers differ by more than that among themselves. Within one study, the difference between two contacts was 1.00 eV off, which is worse than the 0.42 eV of predicting none. AlGaN₂, BN, most compounds and interface energies are unchecked. That comparison came before the search was made to favour stoichiometric faces, and a rerun of most of its cases was still worse than predicting none. The calculated gaps of GaN and AlN are 3.15 and 5.61 eV, against a measured 3.43 (Liu et al., MRS Proceedings) and 6.02 (Physical Review B 82, 075208, 2010). So these values are this method's, and aren't known to be a real contact's.", "properties": {}}, "known_limit": "Where our DFT code holds a lanthanide's 4f shell in the core, it uses pslibrary's PAW files with an added f projector. That projector was set by agreement with VASP, so a repeat in VASP isn't wholly independent.", "notes": ["with one cell, the barrier is that of the arrangement found, and another search could give a different one", "the 4f electrons of Er are held in the core, as for a trivalent atom", "every interface is clean and at 0 K; the search lets the outer 3 to 4 Å of each crystal mix, which for a reactive metal can take up most or all of the contact, as that may be only 11 Å thick", "the search is short and can miss the lowest arrangement, and the barriers have no image lowering or band bending", "the k-mesh is shifted to leave out the zone's centre, so states at a band's very edge aren't sampled; a negative barrier means that the Fermi level lies in the band, and its size is rough", "VASP supplied the band edges' small steps from the k-mesh to the true extrema, and the spin–orbit shift", "the learned potential was given Y in place of Er", "in choosing the cells, any more or less N than a stoichiometric face has was priced at whichever end of the semiconductor's range of chemical potentials favours it least"], "electron_barrier_eV": 2.71, "hole_barrier_eV": 3.07, "hse06_band_gap_eV": 5.78, "interface_energy_J_per_m2": 2.63, "interface_energy_with_no_reservoir_J_per_m2": 3.13, "values_are": "means over the cells", "cells_without_a_result": 0, "barrier_standard_error_eV": 0.27, "barrier_standard_error_is": "from the 0.27 eV by which such a contact's cells usually scatter", "chemical_potentials_against_the_elements_eV": {"B": -1.32, "N": -1.32, "Er": -0.64, "Si": -1.06}, "cells": [{"contact_face": "(10-10)", "contact_strains_percent": [6.2, -0.1], "area_angstrom2": 55.4, "formula": "B89Er28N91Si16", "electron_barrier_eV": 2.71, "hole_barrier_eV": 3.07, "interface_energy_J_per_m2": 2.63, "k_mesh": [4, 4, 1], "largest_force_eV_per_angstrom": 0.166, "relaxation_settled": true, "thickest_mixed_layer_angstrom": 0.0, "contact_atoms": 44, "contact_atoms_over_3.6_angstrom_from_the_semiconductors": 32, "structure_from_the_learned_potential": {"lattice_angstrom": [[5.11, 3.613, 0.0], [-5.11, 7.227, 0.0], [-0.04, 3.901, 39.858]], "species": ["Er", "Er", "Si", "Si", "Si", "Si", "Er", "Er", "Er", "Er", "N", "N", "N", "N", "N", "N", "B", "B", "B", "B", "B", "B", "B", "N", "N", "N", "N", "N", "B", "B", "N", "B", "B", "B", "N", "N", "B", "N", "N", "N", "B", "N", "B", "B", "B", "B", "B", "N", "N", "N", "N", "B", "N", "N", "B", "B", "B", "N", "N", "N", "N", "N", "N", "B", "B", "B", "B", "B", "B", "N", "N", "N", "N", "N", "N", "B", "B", "B", "B", "B", "B", "N", "N", "N", "N", "N", "N", "B", "B", "B", "B", "B", "B", "N", "N", "N", "N", "N", "N", "B", "B", "B", "B", "B", "B", "N", "N", "N", "N", "N", "N", "B", "B", "B", "B", "B", "B", "N", "N", "N", "N", "N", "N", "B", "B", "B", "B", "B", "B", "B", "N", "B", "B", "B", "N", "N", "B", "B", "N", "N", "N", "B", "N", "N", "B", "N", "B", "N", "B", "B", "N", "N", "B", "B", "B", "B", "B", "B", "N", "N", "N", "N", "B", "N", "N", "B", "B", "B", "N", "N", "B", "N", "B", "B", "N", "N", "N", "B", "B", "B", "B", "B", "N", "N", "N", "N", "N", "N", "B", "N", "Er", "Er", "Er", "Er", "Si", "Si", "Si", "Si", "Er", "Er", "Er", "Er", "Si", "Si", "Er", "Er", "Er", "Er", "Er", "Er", "Si", "Si", "Si", "Si", "Er", "Er", "Er", "Er", "Si", "Si", "Er", "Er", "Er", "Er"], "cartesian_positions_angstrom": [[0.084, 6.769, -13.29], [-2.461, 4.959, -13.306], [-0.164, 9.972, -12.864], [0.332, 3.613, -12.79], [-2.194, 7.125, -11.309], [2.306, 6.374, -11.278], [0.022, 1.293, -10.556], [0.552, 8.589, -10.394], [-0.429, 5.039, -10.317], [2.6, 3.111, -9.329], [4.015, 4.595, -8.441], [1.076, 4.539, -8.433], [-3.751, 8.126, -8.347], [-1.241, 8.105, -8.31], [-1.351, 4.432, -8.272], [1.253, 8.066, -8.253], [0.062, 0.148, -8.167], [-2.512, 7.411, -8.101], [-2.6, 3.735, -8.064], [-0.048, 3.763, -8.04], [-0.015, 7.378, -8.008], [-1.253, 1.756, -7.109], [1.258, 5.353, -7.105], [2.539, 6.239, -7.089], [-2.566, 6.313, -7.058], [0.014, 9.93, -7.027], [-0.026, 6.279, -7.022], [0.01, 2.688, -7.004], [-1.309, 5.411, -6.996], [1.318, 1.827, -6.988], [2.574, 2.647, -6.981], [-3.846, 5.436, -6.992], [-1.279, 9.07, -6.973], [2.562, 3.592, -5.763], [1.274, 4.499, -5.776], [3.834, 4.503, -5.781], [-2.558, 3.594, -5.715], [-1.294, 4.506, -5.738], [1.271, 0.896, -5.735], [1.276, 8.117, -5.745], [-0.002, 0.004, -5.714], [-1.257, 8.121, -5.735], [0.0, 3.607, -5.697], [-2.554, 7.247, -5.705], [-0.001, 7.214, -5.689], [-1.275, 1.796, -4.478], [1.278, 5.406, -4.472], [2.553, 6.309, -4.48], [-0.001, 6.313, -4.459], [-2.559, 6.328, -4.473], [-0.0, 9.936, -4.463], [1.285, 1.815, -4.449], [2.555, 2.714, -4.461], [-0.0, 2.703, -4.462], [-3.834, 5.422, -4.455], [-1.285, 5.42, -4.452], [-1.281, 9.044, -4.451], [1.278, 8.13, -3.194], [1.278, 0.903, -3.194], [3.832, 4.517, -3.194], [-1.278, 4.517, -3.194], [-1.278, 8.13, -3.194], [1.278, 4.517, -3.194], [-2.555, 7.227, -3.194], [2.555, 3.613, -3.194], [0.0, 3.613, -3.194], [0.0, 7.227, -3.194], [-5.11, 7.227, -3.194], [-2.555, 3.613, -3.194], [-2.555, 6.323, -1.916], [2.555, 2.71, -1.916], [0.0, 2.71, -1.916], [0.0, 6.323, -1.916], [0.0, 9.936, -1.916], [2.555, 6.323, -1.916], [-1.278, 9.033, -1.916], [-1.278, 1.807, -1.916], [1.278, 5.42, -1.916], [-3.832, 5.42, -1.916], [1.278, 1.807, -1.916], [-1.278, 5.42, -1.916], [-1.278, 8.13, -0.639], [3.832, 4.517, -0.639], [1.278, 4.517, -0.639], [1.278, 8.13, -0.639], [1.278, 0.903, -0.639], [-1.278, 4.517, -0.639], [-5.11, 7.227, -0.639], [0.0, 3.613, -0.639], [-2.555, 3.613, -0.639], [-2.555, 7.227, -0.639], [2.555, 3.613, -0.639], [0.0, 7.227, -0.639], [0.0, 9.936, 0.639], [0.0, 2.71, 0.639], [2.555, 6.323, 0.639], [-2.555, 6.323, 0.639], [2.555, 2.71, 0.639], [0.0, 6.323, 0.639], [1.278, 1.807, 0.639], [1.278, 5.42, 0.639], [-1.278, 5.42, 0.639], [-1.278, 9.033, 0.639], [-1.278, 1.807, 0.639], [-3.832, 5.42, 0.639], [1.278, 0.903, 1.916], [1.278, 4.517, 1.916], [-1.278, 4.517, 1.916], [-1.278, 8.13, 1.916], [3.832, 4.517, 1.916], [1.278, 8.13, 1.916], [2.555, 3.613, 1.916], [-2.555, 3.613, 1.916], [0.0, 7.227, 1.916], [-5.11, 7.227, 1.916], [0.0, 3.613, 1.916], [-2.555, 7.227, 1.916], [2.555, 2.71, 3.194], [2.555, 6.323, 3.194], [0.0, 6.323, 3.194], [0.0, 9.936, 3.194], [0.0, 2.71, 3.194], [-2.555, 6.323, 3.194], [-1.278, 1.807, 3.194], [-1.278, 5.42, 3.194], [-3.832, 5.42, 3.194], [1.278, 1.807, 3.194], [1.278, 5.42, 3.194], [-1.278, 9.033, 3.194], [0.003, 3.614, 4.451], [-1.272, 4.517, 4.466], [-2.554, 7.233, 4.453], [2.555, 3.608, 4.457], [-2.548, 3.614, 4.452], [1.28, 8.122, 4.469], [1.279, 4.513, 4.469], [0.005, -0.009, 4.455], [0.002, 7.225, 4.461], [1.273, 0.904, 4.472], [-1.272, 8.128, 4.467], [3.836, 4.505, 4.468], [-1.268, 5.422, 5.723], [0.005, 6.321, 5.75], [-2.548, 6.321, 5.741], [1.274, 5.419, 5.723], [-0.003, 2.698, 5.739], [1.276, 1.8, 5.736], [2.56, 6.31, 5.739], [-1.274, 1.792, 5.73], [-3.821, 5.411, 5.732], [2.553, 2.696, 5.747], [0.007, 9.919, 5.744], [-1.273, 9.022, 5.732], [-0.003, 3.615, 6.962], [-2.56, 3.616, 6.966], [-2.548, 7.223, 6.991], [0.002, -0.022, 6.988], [2.553, 3.601, 6.992], [-1.278, 4.506, 7.004], [1.273, 4.5, 7.001], [1.282, 8.121, 7.023], [-1.276, 8.116, 7.02], [0.005, 7.22, 7.034], [1.271, 0.881, 7.034], [3.836, 4.489, 7.033], [-1.259, 5.432, 8.272], [1.261, 5.417, 8.269], [1.274, 1.8, 8.296], [2.55, 2.661, 8.31], [2.556, 6.272, 8.301], [-1.279, 1.791, 8.3], [-2.547, 6.297, 8.317], [-1.282, 9.005, 8.306], [-3.824, 5.397, 8.323], [-0.004, 9.894, 8.319], [-0.0, 2.664, 8.324], [-0.0, 6.316, 8.347], [-2.562, 3.764, 9.292], [0.003, 3.753, 9.325], [-0.013, 0.13, 9.349], [-2.554, 7.36, 9.383], [2.56, 3.677, 9.426], [-1.274, 4.42, 9.529], [1.272, 4.436, 9.531], [1.332, 8.098, 9.602], [-1.311, 8.132, 9.581], [3.826, 4.45, 9.609], [-3.847, 8.049, 9.634], [-0.005, 7.301, 9.765], [-0.086, 6.619, 11.155], [-1.91, 5.226, 11.592], [1.806, 5.246, 11.596], [-2.28, 8.718, 11.755], [-0.081, 0.249, 12.04], [0.437, 7.612, 12.585], [-0.141, 3.101, 12.674], [-2.854, 6.618, 14.083], [2.816, 3.876, 14.092], [2.671, 6.946, 14.51], [0.011, 5.287, 14.76], [0.761, 1.657, 15.157], [-0.603, 8.902, 15.069], [-0.686, 3.494, 16.988], [0.799, 7.043, 16.97], [2.676, 4.304, 16.951], [-2.596, 6.193, 16.942], [0.7, 1.626, 18.768], [-0.615, 8.89, 18.744], [0.045, 5.265, 19.306], [2.599, 7.068, 19.405], [-2.792, 6.58, 19.794], [2.885, 3.936, 19.801], [0.324, 7.545, 21.39], [-0.237, 2.976, 21.384], [0.043, 10.675, 21.822], [-2.505, 8.871, 21.853], [-1.854, 5.247, 22.432], [1.94, 5.276, 22.441], [-3.202, 7.112, 24.199], [3.288, 3.406, 24.199], [0.092, 7.894, 24.252], [0.002, 2.613, 24.228], [-1.912, 5.224, 26.174], [1.983, 5.294, 26.204]]}, "structure_relaxed_in_r2scan": {"lattice_angstrom": [[5.11, 3.613, 0.0], [-5.11, 7.227, 0.0], [-0.082, 3.873, 39.29]], "species": ["Er", "Er", "Si", "Si", "Si", "Si", "Er", "Er", "Er", "Er", "N", "N", "N", "N", "N", "N", "B", "B", "B", "B", "B", "B", "B", "N", "N", "N", "N", "N", "B", "B", "N", "B", "B", "B", "N", "N", "B", "N", "N", "N", "B", "N", "B", "B", "B", "B", "B", "N", "N", "N", "N", "B", "N", "N", "B", "B", "B", "N", "N", "N", "N", "N", "N", "B", "B", "B", "B", "B", "B", "N", "N", "N", "N", "N", "N", "B", "B", "B", "B", "B", "B", "N", "N", "N", "N", "N", "N", "B", "B", "B", "B", "B", "B", "N", "N", "N", "N", "N", "N", "B", "B", "B", "B", "B", "B", "N", "N", "N", "N", "N", "N", "B", "B", "B", "B", "B", "B", "N", "N", "N", "N", "N", "N", "B", "B", "B", "B", "B", "B", "B", "N", "B", "B", "B", "N", "N", "B", "B", "N", "N", "N", "B", "N", "N", "B", "N", "B", "N", "B", "B", "N", "N", "B", "B", "B", "B", "B", "B", "N", "N", "N", "N", "B", "N", "N", "B", "B", "B", "N", "N", "B", "N", "B", "B", "N", "N", "N", "B", "B", "B", "B", "B", "N", "N", "N", "N", "N", "N", "B", "N", "Er", "Er", "Er", "Er", "Si", "Si", "Si", "Si", "Er", "Er", "Er", "Er", "Si", "Si", "Er", "Er", "Er", "Er", "Er", "Er", "Si", "Si", "Si", "Si", "Er", "Er", "Er", "Er", "Si", "Si", "Er", "Er", "Er", "Er"], "cartesian_positions_angstrom": [[0.033, 6.88, -13.036], [-2.522, 5.052, -13.195], [-0.216, 10.03, -12.697], [0.295, 3.7, -12.556], [-2.245, 7.212, -11.173], [2.303, 6.537, -11.144], [0.016, 1.332, -10.461], [0.545, 8.776, -10.271], [-0.428, 5.158, -10.226], [2.682, 3.138, -9.221], [4.001, 4.643, -8.407], [1.054, 4.533, -8.434], [-3.756, 8.185, -8.328], [-1.23, 8.119, -8.31], [-1.354, 4.447, -8.252], [1.25, 8.081, -8.228], [0.044, 0.072, -8.341], [-2.525, 7.41, -8.192], [-2.607, 3.716, -8.14], [-0.063, 3.782, -8.002], [-0.014, 7.402, -7.991], [-1.262, 1.782, -7.13], [1.267, 5.372, -7.115], [2.532, 6.269, -7.091], [-2.561, 6.345, -7.063], [0.014, 9.959, -7.03], [-0.028, 6.301, -7.02], [0.005, 2.712, -6.993], [-1.314, 5.437, -7.021], [1.314, 1.833, -7.026], [2.578, 2.665, -6.976], [-3.845, 5.471, -7.021], [-1.269, 9.086, -6.981], [2.568, 3.611, -5.787], [1.275, 4.513, -5.773], [3.836, 4.521, -5.776], [-2.566, 3.608, -5.742], [-1.292, 4.519, -5.742], [1.275, 0.905, -5.738], [1.277, 8.139, -5.74], [-0.002, 0.018, -5.752], [-1.264, 8.126, -5.726], [0.006, 3.615, -5.717], [-2.561, 7.254, -5.727], [-0.001, 7.237, -5.699], [-1.276, 1.797, -4.491], [1.284, 5.41, -4.486], [2.555, 6.316, -4.483], [0.002, 6.313, -4.468], [-2.554, 6.324, -4.473], [-0.002, 9.936, -4.467], [1.283, 1.81, -4.468], [2.556, 2.716, -4.464], [-0.002, 2.71, -4.464], [-3.835, 5.425, -4.463], [-1.285, 5.416, -4.465], [-1.282, 9.041, -4.459], [1.278, 8.13, -3.194], [1.278, 0.903, -3.194], [3.832, 4.517, -3.194], [-1.278, 4.517, -3.194], [-1.278, 8.13, -3.194], [1.278, 4.517, -3.194], [-2.555, 7.227, -3.194], [2.555, 3.613, -3.194], [0.0, 3.613, -3.194], [0.0, 7.227, -3.194], [-5.11, 7.227, -3.194], [-2.555, 3.613, -3.194], [-2.555, 6.323, -1.916], [2.555, 2.71, -1.916], [0.0, 2.71, -1.916], [0.0, 6.323, -1.916], [0.0, 9.936, -1.916], [2.555, 6.323, -1.916], [-1.278, 9.033, -1.916], [-1.278, 1.807, -1.916], [1.278, 5.42, -1.916], [-3.832, 5.42, -1.916], [1.278, 1.807, -1.916], [-1.278, 5.42, -1.916], [-1.278, 8.13, -0.639], [3.832, 4.517, -0.639], [1.278, 4.517, -0.639], [1.278, 8.13, -0.639], [1.278, 0.903, -0.639], [-1.278, 4.517, -0.639], [-5.11, 7.227, -0.639], [0.0, 3.613, -0.639], [-2.555, 3.613, -0.639], [-2.555, 7.227, -0.639], [2.555, 3.613, -0.639], [0.0, 7.227, -0.639], [0.0, 9.936, 0.639], [0.0, 2.71, 0.639], [2.555, 6.323, 0.639], [-2.555, 6.323, 0.639], [2.555, 2.71, 0.639], [0.0, 6.323, 0.639], [1.278, 1.807, 0.639], [1.278, 5.42, 0.639], [-1.278, 5.42, 0.639], [-1.278, 9.033, 0.639], [-1.278, 1.807, 0.639], [-3.832, 5.42, 0.639], [1.278, 0.903, 1.916], [1.278, 4.517, 1.916], [-1.278, 4.517, 1.916], [-1.278, 8.13, 1.916], [3.832, 4.517, 1.916], [1.278, 8.13, 1.916], [2.555, 3.613, 1.916], [-2.555, 3.613, 1.916], [0.0, 7.227, 1.916], [-5.11, 7.227, 1.916], [0.0, 3.613, 1.916], [-2.555, 7.227, 1.916], [2.555, 2.71, 3.194], [2.555, 6.323, 3.194], [0.0, 6.323, 3.194], [0.0, 9.936, 3.194], [0.0, 2.71, 3.194], [-2.555, 6.323, 3.194], [-1.278, 1.807, 3.194], [-1.278, 5.42, 3.194], [-3.832, 5.42, 3.194], [1.278, 1.807, 3.194], [1.278, 5.42, 3.194], [-1.278, 9.033, 3.194], [-0.0, 3.616, 4.462], [-1.278, 4.516, 4.463], [-2.555, 7.229, 4.47], [2.554, 3.612, 4.472], [-2.556, 3.615, 4.464], [1.278, 8.129, 4.468], [1.277, 4.515, 4.466], [0.001, -0.0, 4.465], [0.0, 7.226, 4.476], [1.277, 0.905, 4.471], [-1.276, 8.128, 4.469], [3.832, 4.514, 4.468], [-1.277, 5.428, 5.735], [0.001, 6.323, 5.754], [-2.555, 6.325, 5.746], [1.274, 5.421, 5.74], [-0.004, 2.71, 5.742], [1.279, 1.807, 5.749], [2.557, 6.321, 5.741], [-1.279, 1.802, 5.742], [-3.829, 5.42, 5.746], [2.554, 2.706, 5.751], [0.002, 9.932, 5.739], [-1.278, 9.026, 5.751], [0.001, 3.629, 6.989], [-2.557, 3.631, 6.979], [-2.545, 7.233, 7.032], [0.005, 0.002, 6.985], [2.546, 3.608, 7.034], [-1.276, 4.525, 7.001], [1.272, 4.522, 7.008], [1.283, 8.135, 7.027], [-1.276, 8.134, 7.024], [-0.003, 7.234, 7.054], [1.278, 0.904, 7.023], [3.83, 4.514, 7.02], [-1.267, 5.468, 8.297], [1.249, 5.428, 8.311], [1.283, 1.817, 8.325], [2.552, 2.691, 8.323], [2.549, 6.288, 8.298], [-1.276, 1.804, 8.313], [-2.547, 6.324, 8.314], [-1.292, 9.025, 8.342], [-3.808, 5.427, 8.342], [0.01, 9.921, 8.294], [-0.002, 2.695, 8.307], [-0.004, 6.33, 8.34], [-2.562, 3.779, 9.27], [0.007, 3.765, 9.346], [0.01, 0.202, 9.248], [-2.555, 7.274, 9.592], [2.576, 3.627, 9.599], [-1.28, 4.435, 9.509], [1.27, 4.467, 9.516], [1.343, 8.108, 9.613], [-1.296, 8.177, 9.573], [3.852, 4.481, 9.572], [-3.869, 8.088, 9.613], [-0.031, 7.327, 9.751], [-0.136, 6.621, 11.121], [-2.065, 5.354, 11.444], [1.612, 5.251, 11.569], [-2.374, 8.726, 11.625], [-0.36, 0.45, 11.766], [0.36, 7.658, 12.525], [-0.217, 3.167, 12.61], [-2.906, 6.679, 13.953], [2.67, 3.932, 13.977], [2.559, 7.004, 14.325], [-0.097, 5.335, 14.656], [0.698, 1.694, 15.002], [-0.718, 8.986, 14.891], [-0.854, 3.549, 16.823], [0.76, 7.073, 16.798], [2.604, 4.403, 16.782], [-2.734, 6.211, 16.75], [0.625, 1.685, 18.547], [-0.754, 8.937, 18.509], [-0.056, 5.319, 19.046], [2.49, 7.143, 19.226], [-2.849, 6.643, 19.578], [2.756, 3.983, 19.59], [0.185, 7.599, 21.09], [-0.308, 3.031, 21.073], [-0.044, 10.714, 21.462], [-2.604, 8.925, 21.602], [-1.916, 5.302, 22.148], [1.818, 5.324, 22.136], [-3.369, 7.175, 23.856], [3.272, 3.445, 23.851], [0.031, 7.977, 23.922], [-0.136, 2.62, 23.868], [-2.014, 5.266, 25.807], [1.863, 5.338, 25.784]]}}], "notes_on_the_results": {"notes": ["the search could add or remove atoms at the chemical potentials given, as if from a reservoir, and the interface energy includes what that gained; had the two crystals been their only source, with pure elements left over, the same cells would give 3.13 J/m², or less if those elements reacted in turn"]}, "run_times": ["structure search with the learned potential PET-MAD (224 atoms): 896 s on 16 vCPUs (AMD EPYC).", "r²SCAN relaxation in our DFT code (224 atoms): 598 s on 16 vCPUs (Intel Xeon).", "r²SCAN single point in our DFT code (224 atoms): 1,033 s on 16 vCPUs (Intel Xeon)."]}